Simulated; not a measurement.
{"formula": "BaMg2Al2N4", "space_group": "Cm", "property": "band gap under pressure", "method": {"name": "r²SCAN, from cells of slightly less and more volume with the shape and atoms relaxed, at 0 K", "program": "dft", "known_error": "In our tests of r²SCAN on nine mostly stiff crystals without moments, the gap's dE/d ln V was on average 1.0 eV from the measured one and its dE/dP 7 meV per GPa, though a soft crystal's error per GPa can be many times that."}, "notes": ["The remaining notes are on the crystal's structure and ground state.", "The gap in r²SCAN is typically 20 to 30% too narrow, by our tests."], "caution": "Some of these results are doubtful; see the notes after them.", "values": {"gap_slope_with_pressure_meV_per_GPa": 2.6, "gap_slope_with_log_volume_eV": -0.35, "least_direct_gap_slope_with_log_volume_eV": -0.65, "hydrostatic_bulk_modulus_GPa": 136}, "structure": {"cell": {"a": 11.581, "b": 3.387, "c": 8.254, "beta": 134.47}, "sites": [["Ba", "2a", 0, 0, 0], ["Mg", "2a", 0.1838, 0, 0.8214], ["Mg", "2a", 0.3785, 0, 0.5513], ["Al", "2a", 0.6459, 0, 0.4567], ["Al", "2a", 0.8155, 0, 0.1887], ["N", "2a", 0.2256, 0, 0.6176], ["N", "2a", 0.4151, 0, 0.2161], ["N", "2a", 0.6161, 0, 0.8714], ["N", "2a", 0.7601, 0, 0.357]], "relaxed_in": "r²SCAN", "starting_structure": "a calculated one, made by putting other elements into a structure from the Materials Project or the Crystallography Open Database and relaxing it with the learned potential PET-OMat"}, "ground_state": {"method": "r²SCAN", "program": "dft", "energy_above_hull_meV_per_atom": 6, "band_gap_eV": 2.65, "magnetic_order": "none"}, "notes_on_the_results": {"notes": ["With 2% less and more volume (steps of 0.02 in ln V), and the shape and atoms relaxed, the pressure changes by +2.83 and −2.61 GPa, which is a bulk modulus of 136 GPa. Each 1% of volume changes a by 0.36%, b by 0.27% and c by 0.36%, and the angles too.", "The r²SCAN gap changes by +7 meV when squeezed and by −7 meV when stretched, so dE/d ln V is −0.35 eV and dE/dP is 2.6 meV per GPa.", "The least direct gap changes by +13 meV when squeezed and by −14 meV when stretched, so its dE/d ln V is −0.65 eV and its dE/dP is 4.8 meV per GPa.", "A slope of under 1 eV in the volume is within the method's error, so even its sign is unsure.", "The remaining notes are on the crystal's structure and ground state.", "The crystal lies 6 meV per atom above another structure of this formula, one from our own calculations in space group P4/m."]}, "run_times": {"this_property": ["r²SCAN relaxation in a fixed cell, 7 runs (9 atoms, 375 k-points): from 8 s (1 step) to 25 s (4 steps) on 16 vCPUs (AMD EPYC), summing to 1.9 min.", "r²SCAN single point with band energies, 3 runs (9 atoms, 81 k-points, bands at 68 k-points): 13 to 14 s each on 4 vCPUs (AMD EPYC), summing to 40 s.", "Together these used 34 vCPU-minutes."]}}